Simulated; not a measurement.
{"formula": "Na3MoCl6", "space_group": "P-31c", "property": "infrared spectrum", "method": {"name": "r²SCAN+U+rVV10 (U = 2.7 eV on Mo), from the harmonic vibrations at Γ and the Born charges, with those charges from Berry phases, and with the electronic permittivity in HSE06", "program": "dft", "known_error": "In our tests of r²SCAN on 200 measured infrared and Raman lines of 41 crystals, half of the frequencies were within 1.6% and nine in ten within 7%, soft ones worst, but no intensity was compared with a measurement; none of those tests was on a magnet."}, "notes": ["In our tests HSE06's electronic permittivity was 5% below the measured one in MnO, and 7 to 25% below PBEsol+U's in four oxides.", "By symmetry, the optical modes are 4A1g + 10Eg, seen in Raman spectra alone; 5A2u + 9Eu, seen in infrared spectra alone; and 4A1u + 6A2g, seen in neither.", "Only a few kinds of bond are examined in naming a mode's motion, so it may also stretch others.", "The lines are at their harmonic, transverse frequencies. Stability away from Γ wasn't calculated. Intensities are areas, averaged over directions and for a mole of the formula as it's written. A relative one has the largest as 100, and is null where symmetry forbids the line. Brackets give the direction of the field that is absorbed. Only the main shares of the kinetic energy are given.", "The remaining notes are on the crystal's structure and ground state.", "r²SCAN+U+rVV10 can choose the wrong magnetic order, or give one to a crystal that really has none."], "caution": "The crystal's structure or ground state is in some doubt; see the notes after the results.", "structure": {"cell": {"a": 6.79, "c": 12.215}, "sites": [["Na", "2a", 0, 0, 0.25], ["Na", "4f", "1/3", "2/3", 0.5377], ["Mo", "2c", "1/3", "2/3", 0.25], ["Cl", "12i", 0.0464, 0.3658, 0.1298]], "relaxed_in": "r²SCAN+U+rVV10 (U = 2.7 eV on Mo)", "starting_structure": "a measured one from the Crystallography Open Database"}, "values": {"infrared_active_lines": 14, "strongest_line_cm-1": 287, "its_intensity_km_per_mol": 453, "total_intensity_km_per_mol": 1273, "highest_polar_longitudinal_frequency_cm-1": 325, "lines": [{"frequency_cm-1": 45, "symmetry": "A2g", "relative_intensity": null, "raman_active": false, "kinetic_energy": "Cl 71%, Mo 17%"}, {"frequency_cm-1": 48, "symmetry": "Eg", "relative_intensity": null, "raman_active": true, "kinetic_energy": "Cl 57%, Mo 35%", "motion": "shifts MoCl₆ groups"}, {"frequency_cm-1": 64, "symmetry": "Eu (⊥ c)", "relative_intensity": 2, "raman_active": false, "kinetic_energy": "Cl 80%, Na 20%", "motion": "turns MoCl₆ groups"}, {"frequency_cm-1": 69, "symmetry": "A2u (∥ c)", "relative_intensity": 5, "raman_active": false, "kinetic_energy": "Cl 72%, Na 25%", "motion": "turns MoCl₆ groups"}, {"frequency_cm-1": 93, "symmetry": "Eg", "relative_intensity": null, "raman_active": true, "kinetic_energy": "Cl 94%", "motion": "turns MoCl₆ groups"}, {"frequency_cm-1": 95, "symmetry": "A2g", "relative_intensity": null, "raman_active": false, "kinetic_energy": "Cl 54%, Na 39%"}, {"frequency_cm-1": 104, "symmetry": "A1g", "relative_intensity": null, "raman_active": true, "kinetic_energy": "Cl 68%, Na 32%", "motion": "bends MoCl₆ groups"}, {"frequency_cm-1": 117, "symmetry": "Eg", "relative_intensity": null, "raman_active": true, "kinetic_energy": "Cl 60%, Na 39%", "motion": "bends MoCl₆ groups"}, {"frequency_cm-1": 123, "symmetry": "Eu (⊥ c)", "relative_intensity": 0, "raman_active": false, "kinetic_energy": "Cl 69%, Na 17%", "motion": "bends MoCl₆ groups"}, {"frequency_cm-1": 127, "symmetry": "A2g", "relative_intensity": null, "raman_active": false, "kinetic_energy": "Na 47%, Cl 27%, Mo 26%"}, {"frequency_cm-1": 128, "symmetry": "A1u", "relative_intensity": null, "raman_active": false, "kinetic_energy": "Cl 100%", "motion": "bends MoCl₆ groups"}, {"frequency_cm-1": 129, "symmetry": "Eu (⊥ c)", "relative_intensity": 6, "raman_active": false, "kinetic_energy": "Na 48%, Cl 46%"}, {"frequency_cm-1": 133, "symmetry": "Eg", "relative_intensity": null, "raman_active": true, "kinetic_energy": "Cl 65%, Na 33%"}, {"frequency_cm-1": 139, "symmetry": "A2u (∥ c)", "relative_intensity": 3, "raman_active": false, "kinetic_energy": "Na 50%, Cl 35%, Mo 15%"}, {"frequency_cm-1": 140, "symmetry": "Eu (⊥ c)", "relative_intensity": 3, "raman_active": false, "kinetic_energy": "Cl 72%, Na 25%", "motion": "bends MoCl₆ groups"}, {"frequency_cm-1": 141, "symmetry": "Eg", "relative_intensity": null, "raman_active": true, "kinetic_energy": "Cl 61%, Na 28%", "motion": "bends MoCl₆ groups"}, {"frequency_cm-1": 143, "symmetry": "A1u", "relative_intensity": null, "raman_active": false, "kinetic_energy": "Cl 58%, Na 42%", "motion": "bends MoCl₆ groups"}, {"frequency_cm-1": 164, "symmetry": "A2g", "relative_intensity": null, "raman_active": false, "kinetic_energy": "Na 64%, Cl 29%"}, {"frequency_cm-1": 165, "symmetry": "A1g", "relative_intensity": null, "raman_active": true, "kinetic_energy": "Na 64%, Cl 36%"}, {"frequency_cm-1": 175, "symmetry": "Eu (⊥ c)", "relative_intensity": 0, "raman_active": false, "kinetic_energy": "Na 59%, Cl 39%"}, {"frequency_cm-1": 178, "symmetry": "A2u (∥ c)", "relative_intensity": 37, "raman_active": false, "kinetic_energy": "Na 70%, Cl 25%"}, {"frequency_cm-1": 179, "symmetry": "Eu (⊥ c)", "relative_intensity": 38, "raman_active": false, "kinetic_energy": "Na 67%, Cl 30%"}, {"frequency_cm-1": 182, "symmetry": "Eg", "relative_intensity": null, "raman_active": true, "kinetic_energy": "Na 88%"}, {"frequency_cm-1": 186, "symmetry": "A1g", "relative_intensity": null, "raman_active": true, "kinetic_energy": "Cl 97%", "motion": "bends MoCl₆ groups"}, {"frequency_cm-1": 188, "symmetry": "Eg", "relative_intensity": null, "raman_active": true, "kinetic_energy": "Na 57%, Cl 43%"}, {"frequency_cm-1": 195, "symmetry": "A2u (∥ c)", "relative_intensity": 11, "raman_active": false, "kinetic_energy": "Cl 60%, Na 35%"}, {"frequency_cm-1": 202, "symmetry": "A2g", "relative_intensity": null, "raman_active": false, "kinetic_energy": "Cl 65%, Na 34%"}, {"frequency_cm-1": 208, "symmetry": "Eu (⊥ c)", "relative_intensity": 28, "raman_active": false, "kinetic_energy": "Cl 56%, Na 40%"}, {"frequency_cm-1": 217, "symmetry": "Eg", "relative_intensity": null, "raman_active": true, "kinetic_energy": "Cl 57%, Na 37%", "motion": "bends MoCl₆ groups"}, {"frequency_cm-1": 217, "symmetry": "A1u", "relative_intensity": null, "raman_active": false, "kinetic_energy": "Na 53%, Cl 47%"}, {"frequency_cm-1": 255, "symmetry": "Eg", "relative_intensity": null, "raman_active": true, "kinetic_energy": "Cl 96%", "motion": "stretches Mo–Cl antisymmetrically"}, {"frequency_cm-1": 257, "symmetry": "Eu (⊥ c)", "relative_intensity": 5, "raman_active": false, "kinetic_energy": "Cl 95%", "motion": "stretches Mo–Cl antisymmetrically"}, {"frequency_cm-1": 286, "symmetry": "Eg", "relative_intensity": null, "raman_active": true, "kinetic_energy": "Cl 58%, Mo 42%", "motion": "stretches Mo–Cl antisymmetrically"}, {"frequency_cm-1": 287, "symmetry": "Eu (⊥ c)", "relative_intensity": 100, "raman_active": false, "kinetic_energy": "Cl 57%, Mo 41%", "motion": "stretches Mo–Cl antisymmetrically"}, {"frequency_cm-1": 290, "symmetry": "A1g", "relative_intensity": null, "raman_active": true, "kinetic_energy": "Cl 99%", "motion": "stretches Mo–Cl symmetrically"}, {"frequency_cm-1": 292, "symmetry": "A1u", "relative_intensity": null, "raman_active": false, "kinetic_energy": "Cl 96%", "motion": "stretches Mo–Cl symmetrically"}, {"frequency_cm-1": 294, "symmetry": "A2u (∥ c)", "relative_intensity": 42, "raman_active": false, "kinetic_energy": "Cl 52%, Mo 46%", "motion": "stretches Mo–Cl antisymmetrically"}, {"frequency_cm-1": 325, "symmetry": "A2g", "relative_intensity": null, "raman_active": false, "kinetic_energy": "Cl 55%, Mo 42%", "motion": "stretches Mo–Cl antisymmetrically"}]}, "ground_state": {"method": "r²SCAN+U+rVV10", "program": "dft", "energy_above_hull_meV_per_atom": 0, "magnetic_order": "ferromagnetic", "kind_of_order_is_decided_in_this_method": false}, "notes_on_the_results": {"notes": ["The Born charges, as means over directions and each element's atoms, are 1.11 for Na, 2.56 for Mo and −0.98 for Cl. A line's dipole needn't follow from the mean Born charges, since their principal values run from 0.78 to 1.30 for Na and from −1.64 to −0.58 for Cl.", "The remaining notes are on the crystal's structure and ground state.", "The magnetic order is undecided, since the lowest states are too close to rank with confidence.", "The gap depends on the order: in r²SCAN+U+rVV10 and on the same k-points, another state, with opposed spins and no net moment, has a gap that is 0.19 eV wider.", "The gap in r²SCAN+U+rVV10 may be too narrow, but a U on Mo or W can also open a gap in a crystal that is really a metal."]}, "run_times": {"this_property": ["r²SCAN+U+rVV10 finite-difference Γ-point phonons with their ground state (20 atoms, 32 k-points, spin-polarised): 2.3 min on 16 vCPUs (AMD EPYC).", "r²SCAN+U+rVV10 single point with Berry-phase polarisation (20 atoms, 32 k-points, spin-polarised): 18 s on 4 vCPUs (AMD EPYC).", "r²SCAN+U+rVV10 single point with Berry-phase polarisation, 10 runs (20 atoms, 32 k-points, spin-polarised): 14 to 20 s each on 16 vCPUs (AMD EPYC), summing to 2.9 min.", "HSE06 single point (20 atoms, 12 k-points, spin-polarised): 30 s on 16 vCPUs (AMD EPYC).", "HSE06 DFPT permittivity and Born charges with their ground state (20 atoms, 12 k-points, further k-points of its own for the field's response, spin-polarised): 3.0 min on 32 vCPUs (AMD EPYC).", "Together these used 3.2 vCPU-hours."]}}